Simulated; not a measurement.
{"formula": "Li2Cr2O7·2H2O", "space_group": "C2/c", "property": "orbital make-up of the electronic states", "method": {"name": "r²SCAN, with Löwdin's projections of the states", "program": "our DFT code", "known_error": "In our tests on 61 crystals, our DFT code and VASP agreed within 0.05 eV on a centre and 1 point on a share nine times in ten, but another choice of orbitals often changes a share by 10 to 60% of itself, and typically moves a centre by 0.1 eV, or by 0.3 for an early metal's d and 0.7 for a metal's p."}, "notes": ["Our DFT code projects the states on free atoms' orbitals, made orthogonal by Löwdin's method, and our own script averages over energy, so counts and shares are approximate.", "A shell's centre is the mean energy of the middle 80% of its filled states, over all its element's atoms, and its marks are the means around their 10% and 90% points. Its count includes its share of the bonds, so a formally empty shell has one too.", "What a shell has below the lowest energy that is counted, as in the 2s bands of N, O and F, is left out, so its count can be short.", "Energies are from the valence-band top, and states are counted down to −12 eV. A shell may have gaps between its marks, so its centre is a mean and needn't be a level. Weight in a distant band can pull a mark far out, and the centre too.", "The shares of the highest filled and the lowest empty state are means over any states that are degenerate with them. Those within 0.3 eV can differ, since a flatter band nearby can outweigh that state.", "The rest of the states lies in shells that aren't named, such as most elements' outer s, or in no orbital, as between the atoms. Most metals' empty p shells aren't projected on, so their neighbours' counts and shares take in part of that weight.", "The remaining notes are on the crystal's structure and ground state.", "In a chromate or an alkali metal's vanadate, the gap in r²SCAN can be too wide, as four were by 15 to 23% in our tests."], "caution": "The crystal's structure or ground state is in some doubt; see the notes after the results.", "values": {"filled_shells": {"Cr 3d": {"electrons_per_atom": 3.9, "centre_eV": -3.49, "lower_mark_eV": -4.4, "upper_mark_eV": -2.4}, "O 2p": {"electrons_per_atom": 4.8, "centre_eV": -2.21, "lower_mark_eV": -4.9, "upper_mark_eV": -0.4}, "H 1s": {"electrons_per_atom": 0.3, "centre_eV": -6.2, "lower_mark_eV": -6.7, "upper_mark_eV": -3.6}}, "shares_within_0.3_eV_of_the_valence_band_top_percent": {"O 2p": 99, "the rest": 1}, "shares_within_0.3_eV_of_the_conduction_band_bottom_percent": {"Cr 3d": 55, "O 2p": 39, "H 1s": 1, "the rest": 5}, "shares_of_the_highest_filled_state_percent": {"O 2p": 99, "the rest": 1}, "shares_of_the_lowest_empty_state_percent": {"Cr 3d": 56, "O 2p": 36, "H 1s": 3, "the rest": 6}}, "structure": {"cell": {"a": 7.443, "b": 7.714, "c": 12.672, "beta": 95.91}, "sites": [["Li", "4c", 0.25, 0.25, 0], ["Li", "4e", 0, 0.7333, 0.25], ["Cr", "8f", 0.1283, 0.366, 0.3602], ["O", "4e", 0, 0.4645, 0.25], ["O", "8f", 0.0053, 0.298, 0.0584], ["O", "8f", 0.1027, 0.1164, 0.8697], ["O", "8f", 0.2456, 0.208, 0.3192], ["O", "8f", 0.2388, 0.0125, 0.0861], ["H", "8f", 0.0025, 0.0671, 0.6013], ["H", "8f", 0.1706, 0.0143, 0.8513]], "relaxed_in": "r²SCAN", "starting_structure": "a calculated one from the Materials Project"}, "ground_state": {"method": "r²SCAN", "program": "our DFT code", "energy_above_hull_meV_per_atom": 0, "magnetic_order": "none"}, "notes_on_the_results": {"notes": ["The remaining notes are on the crystal's structure and ground state.", "Learned potentials relaxed some other structures of this formula and put them higher, and DFT didn't calculate them, so one may still be lower."]}, "run_times": {"this_property": ["Our DFT code, r²SCAN single point with density of states (34 atoms, 75 k-points, 605-point k-mesh for the density of states): 40 s on 16 vCPUs (AMD EPYC)."]}}